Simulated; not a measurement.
{"formula": "Ba2Zn3AlGe4", "space_group": "P-4m2", "property": "Bader charges", "method": {"name": "r²SCAN, with Bader's analysis of the density", "program": "our DFT code", "known_error": "In our tests on over 100 crystals, our DFT code's and VASP's mean charges of an element differed by 0.01 e in the median, and by about 0.3 e at most, in perchlorates, where our DFT code's match a calculation with all the electrons."}, "notes": ["Sites are numbered by element in the order of the structure's list, and are given only where an element's atoms differ by 0.05 e or more.", "A Bader charge is not an oxidation state: in a salt it's usually smaller, and in an alloy it also counts how the atoms share the space.", "Our own script averages the atoms' charges, and gives any maximum of the density on a bond between two like atoms of a non-metal or metalloid to those atoms.", "Electrons between the atoms, as in an electride, count as an atom's unless the density has a maximum there."], "structure": {"cell": {"a": 4.532, "c": 10.625}, "sites": [["Ba", "2g", 0, 0.5, 0.2543], ["Zn", "1a", 0, 0, 0], ["Zn", "2g", 0, 0.5, 0.6244], ["Al", "1b", 0.5, 0.5, 0], ["Ge", "1c", 0.5, 0.5, 0.5], ["Ge", "1d", 0, 0, 0.5], ["Ge", "2g", 0, 0.5, 0.8694]], "relaxed_in": "r²SCAN", "starting_structure": "a calculated one from the Alexandria database"}, "values": {"mean_charges_e": {"Ba": 1.24, "Zn": 0.09, "Al": 1.34, "Ge": -1.02}, "charges_of_unlike_sites_e": {"Zn1": 0.13, "Zn2": 0.07, "Ge1": -0.58, "Ge2": -0.58, "Ge3": -1.45}, "mean_basin_volumes_Å3": {"Ba": 25.5, "Zn": 16.8, "Al": 12.1, "Ge": 26.2}}, "ground_state": {"method": "r²SCAN", "program": "our DFT code", "energy_above_hull_meV_per_atom": 19, "magnetic_order": "none"}, "run_times": {"this_property": ["Our DFT code, r²SCAN single point with Bader charges (10 atoms, 384 k-points): 37 s on 4 vCPUs (AMD EPYC)."]}}